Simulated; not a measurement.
{"formula": "Ba3Sr3PuO8", "space_group": "R-3m", "property": "refractive index and optical absorption", "method": {"name": "r²SCAN by independent particles, moved to HSE06's gap, without excitons, local fields, phonons or spin–orbit coupling", "program": "dft", "known_error": "We have no test on magnets, and in our tests on 54 other crystals with direct gaps over 1.2 eV, it missed the refractive index measured below the gap by 3% on average."}, "notes": ["Spin–orbit coupling, which is left out, splits a partly filled f shell, and may change the gap and this spectrum markedly.", "The onsets share the error of HSE06's gap. We have no test on such magnets, and in our tests on four magnetic dioxides of actinides HSE06 missed the measured gap by 0.3 eV on average.", "Coordinates of k are in the reciprocal axes of the conventional cell.", "The remaining notes are on the crystal's structure and ground state.", "A partly filled 5f shell has several states in r²SCAN, and a calculation can end in one that is up to 0.1 eV per atom above the lowest, with another gap and another ranking of the magnetic orders.", "r²SCAN puts the filled 5f levels of plutonium too high and the empty ones too low, so the real gap may be much wider than r²SCAN's, as it was by 1.5 to 2 eV in our tests of three dioxides.", "r²SCAN can choose the wrong magnetic order, or give one to a crystal that really has none."], "caution": "Some of these results are doubtful; see the notes after them.", "values": {"refractive_index_at_long_wavelengths": 1.82, "electronic_permittivity": 3.32, "refractive_index_at_589_nm": 1.85, "refractive_index_at_589_nm_by_polarisation": {"across c": 1.84, "along c": 1.89}, "birefringence_at_long_wavelengths": 0.04, "birefringence_at_589_nm": 0.05, "abbe_number": 33, "onset_of_direct_absorption_at_1_per_μm_eV": 3.32, "onset_above_band_gap_eV": 0.17, "onset_of_direct_absorption_at_10_per_μm_eV": 5.96, "direct_absorption_at_589_nm_per_μm": 0, "efficiency_of_an_ideal_solar_cell_0.5_μm_thick_by_direct_absorption_percent": 1.6}, "structure": {"cell": {"a": 7.384, "c": 18.79}, "sites": [["Ba", "9d", 0.5, 0, 0.5], ["Sr", "9e", 0.5, 0, 0], ["Pu", "3a", 0, 0, 0], ["O", "6c", 0, 0, 0.2564], ["O", "18h", 0.1451, 0.8549, 0.068]], "relaxed_in": "r²SCAN", "starting_structure": "a calculated one from the Alexandria database"}, "ground_state": {"method": "r²SCAN", "program": "dft", "energy_above_hull_meV_per_atom": 48, "magnetic_order": "ferromagnetic", "kind_of_order_is_decided_in_this_method": false}, "notes_on_the_results": {"notes": ["Every transition is moved up by 2.05 eV, which makes the least direct gap 3.31 eV, as in HSE06. The band gap in HSE06 is 3.15 eV, and without phonons nothing is absorbed between the two.", "The transition across r²SCAN's least direct gap, at the zone-boundary point k = (0, 0, 1.5), is forbidden or nearly so: its Kane energy 2|p|²/m is under 0.01 eV. No transition at that point up to 3.0 eV higher has a mean Kane energy of 1 eV.", "The polarisations' onsets lie close together: their spread, from where one reaches 1 per μm to where all do, is 0.01 eV.", "Up to 10 eV, the mean ε₂, smoothed by 0.1 eV, has peaks of 2.6 at 7.3 eV, 2.4 at 8.1 eV and 2.9 at 9.3 eV.", "Sunlight (AM1.5G) offers 1.2 mA/cm² above the band gap of 3.15 eV, of which a film 500 nm thick on a mirror, with no reflection at its front, absorbs 0.6 by direct transitions. With only the radiative loss of a perfect absorber with that gap, a film's efficiency would be 1.6%. That is as uncertain as the absorption near the edge.", "The shift exceeds the gap that it corrects, so the strength of the absorption near the edge is uncertain. Where that absorption is strong, the index is uncertain too, even at long wavelengths. In a magnet one shift for all transitions is crude, and those within an ion's own shell, which colour many such crystals, are missing. With Pu, spin–orbit coupling could lower the edge by anything from almost nothing to about 1.2 eV, and no value from this spectrum is corrected for that. If p, d or f levels of Pu form a band edge, spin–orbit coupling mixes them, which can brighten a weak or forbidden transition, though not one that parity forbids. r²SCAN misplaces the f levels of Pu, so the transitions from or to them are unreliable.", "The remaining notes are on the crystal's structure and ground state.", "The ground state's moments on plutonium are the spins alone, without the orbital moments that spin–orbit coupling brings. The real moments on plutonium, and their order, may be quite different, or they may vanish.", "The magnetic order is undecided, since the lowest states are too close to rank with confidence.", "The magnetic order is in doubt, since the runs that ranked the orders may have filled the orbitals differently."]}, "run_times": {"this_property": ["HSE06 single point with band energies, 2 runs (15 atoms, 3×3×3 k-mesh, bands at 3 k-points, spin-polarised): 2.6 to 4.0 min each on 16 vCPUs (Intel Xeon).", "PBEsol+U single point, 2 runs (15 atoms, 2×2×2 k-mesh, spin-polarised): 12 to 17 s each on 4 vCPUs (Intel Xeon).", "PBEsol+U search for the lowest filling of the orbitals (15 atoms, 2×2×2 k-mesh, spin-polarised, light settings): 2.4 min on 4 vCPUs (Intel Xeon).", "r²SCAN single point with independent-particle optics, 2 runs (15 atoms, 5×5×5 k-mesh, spin-polarised): 3.6 min (1 k-point for the optics, 64 empty bands) and 44 min (100 empty bands, k·p interpolation between the k-points) on 4 vCPUs (Intel Xeon).", "Together these used 5.2 vCPU-hours."]}}